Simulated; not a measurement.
{"formula": "Ca3Ni7Cu2", "space_group": "R-3m", "property": "relaxed structure and formation energy", "method": {"name": "r²SCAN", "program": "dft", "known_error": "On magnetic metals in our tests, it missed measured formation enthalpies by 0.08 eV per atom and volumes by 2% on average. Its competing phases and elements may have used any of our builds. Put on one zero, their energies agreed within 0.13 meV per atom in nine of ten, but about one magnetic run in fifty ended in another state."}, "notes": ["A learned potential took the relaxation's first steps, and DFT finished it. No distortion of lower symmetry was looked for, except any that an order of spins or orbitals brings, so the crystal may be unstable against one.", "The hull is built from a list of measured and predicted phases of these elements, in the same method. Most of those were relaxed by a learned potential and then loosely by DFT, which in a few left the potential's cell as it was.", "In our tests the cohesive energies of 22 transition metals missed by 0.4 eV per atom on average, and a compound carries its elements' errors in proportion.", "The states at the Fermi level are averaged over about 0.1 eV.", "A label such as Ca1 counts that element's sites, in the structure's order.", "The formation energy is relative to fcc Ca, ferromagnetic fcc Ni and fcc Cu.", "Our list of phases has no other structure of this formula, so none was compared."], "caution": "Some of these results are doubtful; see the notes after them.", "values": {"formation_energy_eV_per_atom": -0.12, "energy_above_hull_meV_per_atom": 0, "cohesive_energy_eV_per_atom": 4.0, "band_gap_eV": 0.0, "states_at_fermi_level_per_eV_per_atom": 0.7, "unenhanced_sommerfeld_coefficient_mJ_per_K2_per_mol_of_atoms": 1.65, "density_g_per_cm3": 6.34, "volume_Å3_per_atom": 14.37, "magnetic_order": "ferromagnetic", "kind_of_order_is_decided_in_this_method": false, "net_moment_μB_per_formula_unit": 1.45, "dimensions_of_bonding": 3, "is_polar": false, "nearest_neighbours_Å": {"Ni–Cu": 2.45, "Ni–Ni": 2.48, "Ca–Ni": 2.86, "Ca–Cu": 2.87}, "neighbours": {"Ca1": "6 Cu at 2.87 Å, 12 Ni at 3.18 Å and 2 Ca at 3.39 Å", "Ca2": "12 Ni (6 at 2.86, 3 at 2.94 and 3 at 3.03 Å) and 4 Ca (3 at 3.14 and 1 at 3.39 Å)", "Ni1": "6 Ni at 2.49 Å and 6 Ca at 2.94 Å [icosahedron]", "Ni2": "2 Cu at 2.45 and 2.46 Å, 5 Ni (2 at 2.48, 1 at 2.49 and 2 at 2.50 Å) and 5 Ca (2 at 2.86, 1 at 3.03 and 2 at 3.18 Å) [icosahedron]", "Cu": "6 Ni (3 at 2.45 and 3 at 2.46 Å), 3 Ca at 2.87 Å and 3 Cu at 2.87 Å"}, "lowest_mixture_of_other_formulas": [{"formula": "Ca5Ni13", "space_group": "R-3m", "share_of_atoms": 0.75, "formation_energy_eV_per_atom": -0.118, "structure_is_from": "our own calculations"}, {"formula": "CaNiCu4", "space_group": "P-6m2", "share_of_atoms": 0.25, "formation_energy_eV_per_atom": -0.116, "structure_is_by_analogy": true}], "energy_above_that_mixture_meV_per_atom": -2}, "structure": {"cell": {"a": 4.978, "c": 24.117}, "sites": [["Ca", "3a", 0, 0, 0], ["Ca", "6c", 0, 0, 0.1404], ["Ni", "3b", 0, 0, 0.5], ["Ni", "18h", 0.166, 0.834, 0.4157], ["Cu", "6c", 0, 0, 0.3329]], "relaxed_in": "r²SCAN", "before_relaxation": {"source": "a calculated one from the Open Quantum Materials Database", "space_group": "R-3m", "cell": {"a": 5.019, "c": 24.106}, "sites": [["Ca", "3a", 0, 0, 0], ["Ca", "6c", 0, 0, 0.1407], ["Ni", "3b", 0, 0, 0.5], ["Ni", "18h", 0.1661, 0.8339, 0.416], ["Cu", "6c", 0, 0, 0.3329]]}}, "notes_on_the_results": {"notes": ["The relaxed crystal is itself among the listed phases, one from OQMD.", "The magnetic order is undecided, since the lowest states are too close to rank with confidence. DFT often gives a metal weak moments that the real one lacks, so this one's may not be real."]}, "run_times": {"relaxation_and_ground_state": ["The learned potential PET-OMat, first guess at the structure, which DFT may not use (12 atoms): 7 s on 4 vCPUs (AMD EPYC).", "r²SCAN single point, 5 runs (12 atoms): from 15 s (256 k-points, light settings) to 50 s (256 k-points, spin-polarised, light settings) on 4 vCPUs (AMD EPYC), summing to 2.3 min.", "r²SCAN single point, 16 runs (spin-polarised): from 15 s (12 atoms, 500 k-points) to 58 s (24 atoms, 256 k-points) on 16 vCPUs (AMD EPYC), summing to 6.6 min.", "r²SCAN relaxation, 3 runs (spin-polarised): from 18 s (12 atoms, 256 k-points, 5 steps) to 54 s (24 atoms, 256 k-points, 4 steps) on 16 vCPUs (AMD EPYC), summing to 94 s.", "r²SCAN single point with band energies (12 atoms, 512 k-points, bands at 150 k-points, spin-polarised): 28 s on 16 vCPUs (AMD EPYC).", "Together these used 2.5 vCPU-hours."]}}